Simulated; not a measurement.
{"formula": "Ba2MgAu4Ge3", "space_group": "P-4m2", "property": "plasma frequency and Fermi velocity", "method": {"name": "r²SCAN", "program": "The DFT code and BoltzTraP2 26.3.1", "known_error": "In our tests on 28 metals, its plasma frequencies missed the measured ones by 13% in the median and were mostly too high, most of all in the magnets Fe and FeSn, at 1.7 and 2.6 times the measured."}, "notes": ["BoltzTraP2 interpolated the bands from 228 irreducible k-points. The sums over the Fermi surface are at 300 K, without spin–orbit coupling. The plasma frequency is Drude's, unscreened. All electrons are taken to have one mean free path λ, which isn't calculated. Correlations that make electrons heavier are left out."], "values": {"plasma_frequency_eV": 3.95, "rms_fermi_velocity_1e5_m_per_s": 5.89, "resistivity_times_mean_free_path_1e-16_ohm_m2": 20.1, "lowest_plasma_frequency_eV": 3.2, "highest_plasma_frequency_eV": 4.28, "resistivity_times_mean_free_path_along_best_axis_1e-16_ohm_m2": 17.4, "resistivity_times_mean_free_path_along_worst_axis_1e-16_ohm_m2": 29.5}, "structure": {"cell": {"a": 4.609, "c": 10.861}, "sites": [["Ba", "2g", 0, 0.5, 0.2584], ["Mg", "1a", 0, 0, 0], ["Au", "1c", 0.5, 0.5, 0.5], ["Au", "1d", 0, 0, 0.5], ["Au", "2g", 0, 0.5, 0.8702], ["Ge", "1b", 0.5, 0.5, 0], ["Ge", "2g", 0, 0.5, 0.6255]], "relaxed_in": "r²SCAN", "starting_structure": "a calculated one from the Alexandria database"}, "ground_state": {"method": "r²SCAN", "program": "dft", "energy_above_hull_meV_per_atom": 41, "magnetic_order": "none"}, "notes_on_the_results": {"notes": ["The plasma frequency is 4.28 eV in the ab plane and 3.20 along c, with a root mean square of 3.95. On their own k-mesh, these sums have 0.40 states per eV and atom at the Fermi level.", "The resistivity times λ is 17.4 × 10⁻¹⁶ Ω m² in the ab plane and 29.5 along c, with a harmonic mean of 20.1."]}, "run_times": {"this_property": ["r²SCAN single point with band energies (10 atoms, 196 k-points, bands at 40 k-points): 39 s on 4 vCPUs (AMD EPYC).", "r²SCAN single point with band energies, 4 runs (10 atoms, 196 k-points): from 10 s (bands at 98 k-points) to 47 s (bands at 320 k-points) on 16 vCPUs (AMD EPYC), summing to 1.8 min.", "BoltzTraP2, band interpolation and Boltzmann transport, 3 runs (10 atoms, 6 bands): from 4 s (40 irreducible k-points) to 5 s (228 irreducible k-points) on 4 vCPUs (AMD EPYC), summing to 13 s.", "Together these used 33 vCPU-minutes."]}}